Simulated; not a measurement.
{"formula": "Rb2CdInBr5", "space_group": "Cmc2_1", "property": "orbital make-up of the electronic states", "method": {"name": "r²SCAN+rVV10, with Löwdin's projections of the states", "program": "our DFT code", "known_error": "In our tests on 61 crystals, our DFT code and VASP agreed within 0.05 eV on a centre and 1 point on a share nine times in ten, but another choice of orbitals often changes a share by 10 to 60% of itself, and typically moves a centre by 0.1 eV, or by 0.3 for an early metal's d and 0.7 for a metal's p."}, "notes": ["Our DFT code projects the states on free atoms' orbitals, made orthogonal by Löwdin's method, and our own script averages over energy, so counts and shares are approximate.", "A shell's centre is the mean energy of the middle 80% of its filled states, over all its element's atoms, and its marks are the means around their 10% and 90% points. Its count includes its share of the bonds, so a formally empty shell has one too.", "In our tests against measurement (in arXiv:1505.05245 and arXiv:2007.11150), r²SCAN put the d states of Zn and Cd 1.6 to 3.2 eV too high.", "Energies are from the valence-band top, and states are counted down to −17 eV. A shell may have gaps between its marks, so its centre is a mean and needn't be a level. Weight in a distant band can pull a mark far out, and the centre too.", "The shares of the highest filled and the lowest empty state are means over any states that are degenerate with them. Those within 0.3 eV can differ, since a flatter band nearby can outweigh that state.", "The rest of the states lies in shells that aren't named, such as most elements' outer s, or in no orbital, as between the atoms. Most metals' empty p shells aren't projected on, so their neighbours' counts and shares take in part of that weight.", "These states are calculated without spin–orbit coupling, which would split Br 4p, In 5p and Rb 4p.", "The remaining notes are on the crystal's structure and ground state.", "The gap of a halide in r²SCAN+rVV10 is typically 25 to 35% too narrow, by our tests."], "structure": {"cell": {"a": 4.267, "b": 19.484, "c": 15.279}, "sites": [["Rb", "4a", 0, 0.0809, 0], ["Rb", "4a", 0, 0.147, 0.3457], ["Cd", "4a", 0, 0.2253, 0.6115], ["In", "4a", 0, 0.4621, 0.1892], ["Br", "4a", 0, 0.0945, 0.5585], ["Br", "4a", 0, 0.2527, 0.9865], ["Br", "4a", 0, 0.3085, 0.2329], ["Br", "4a", 0, 0.3561, 0.6621], ["Br", "4a", 0, 0.4933, 0.8769]], "relaxed_in": "r²SCAN+rVV10", "starting_structure": "a calculated one from the Alexandria database"}, "values": {"filled_shells": {"Rb 4p": {"electrons_per_atom": 6.0, "centre_eV": -10.47, "lower_mark_eV": -10.6, "upper_mark_eV": -10.4}, "Cd 4d": {"electrons_per_atom": 10.0, "centre_eV": -8.27, "lower_mark_eV": -8.4, "upper_mark_eV": -8.2}, "In 5s": {"electrons_per_atom": 1.9, "centre_eV": -2.59, "lower_mark_eV": -4.7, "upper_mark_eV": -0.1}, "In 5p": {"electrons_per_atom": 0.9, "centre_eV": null, "lower_mark_eV": null, "upper_mark_eV": -1.4}, "Br 4p": {"electrons_per_atom": 5.6, "centre_eV": -2.36, "lower_mark_eV": -3.9, "upper_mark_eV": -1.5}}, "shares_within_0.3_eV_of_the_valence_band_top_percent": {"Br 4p": 54, "In 5s": 39, "In 5p": 3, "the rest": 3}, "shares_within_0.3_eV_of_the_conduction_band_bottom_percent": {"In 5p": 49, "Br 4p": 17, "In 5s": 1, "the rest": 32}, "shares_of_the_highest_filled_state_percent": {"Br 4p": 53, "In 5s": 40, "In 5p": 4, "the rest": 3}, "shares_of_the_lowest_empty_state_percent": {"In 5p": 79, "Br 4p": 14, "the rest": 7}}, "ground_state": {"method": "r²SCAN+rVV10", "program": "our DFT code", "energy_above_hull_meV_per_atom": 75, "magnetic_order": "none"}, "notes_on_the_results": {"notes": ["Part of In 5p lies far down, among the s bands, which pull its lower mark down to −14.7 eV, and can pull its centre too, which comes out at −4.41 eV, so neither is given as a value.", "The highest energy at which Rb 4p holds most of the states is −10.34 eV, and the next band begins 1.90 eV above that."]}, "run_times": {"this_property": ["Our DFT code, r²SCAN+rVV10 single point with density of states (18 atoms, 108 k-points, 676-point k-mesh for the density of states): 3.6 min on 16 vCPUs (Intel Xeon)."]}}